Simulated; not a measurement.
{"formula": "La2IrGa10", "space_group": "I4/mmm", "property": "optical response and colour of a metal", "method": {"name": "r²SCAN", "program": "dft", "known_error": "In our tests on 21 metals, its reflectance near 633 nm missed the measured one by 4 percentage points in the median, but by 19 to 28 in copper, TiN and AuAl₂, and in an earlier test by 38 in VN."}, "notes": ["The spectrum is that of independent particles, without local fields or spin–orbit coupling. The free electrons' damping isn't calculated, but taken as 0.1 eV. The transitions between bands are smeared by 0.1 eV, and their lifetimes, which would smooth peaks and dips, are left out.", "A reflectance is a flat surface's at normal incidence, and the colour is that of its mirror reflection in daylight. They and ε are means over polarisations. The film is free-standing and has that mean ε, and the sunlight is AM1.5G. The sphere is far smaller than the wavelength, and a value for a range is a mean over photon energy.", "r²SCAN misplaces the f levels of La, so the transitions from or to them are unreliable.", "The lowest plasmon is taken as the first energy at which ε₁ rises through zero with an ε₂ under 2, or under 5 if that zero is sharp. The strongest peak of energy loss can lie far higher. Over 8 eV ε₁ often grazes zero, so the plasmon can be many eV wide, and another zero could have counted. Its energy hasn't been tested against measurement."], "values": {"unscreened_plasma_energy_of_free_electrons_eV": 3.68, "least_unscreened_plasma_energy_over_polarisations_eV": 2.88, "polarisation_of_plasmon_and_onset": "across c", "lowest_plasmon_eV": 13.97, "interband_onset_eV": null, "reflectance_percent": {"450 nm": 59, "550 nm": 61, "633 nm": 61, "650 nm": 61}, "permittivity_at_633_nm": {"ε1": -0.95, "ε2": 30}, "interband_ε2": {"0.5 eV": 93, "0.75 eV": 59, "1 eV": 29, "1.25 eV": 27, "1.5 eV": 27, "2 eV": 29, "3 eV": 17, "5 eV": 8.6}, "plasmonic_quality_−ε1/ε2_at_633_nm": 0.03, "colour_CIELAB": {"L*": 82, "a*": -1, "b*": 1, "C*": 2}, "sunlight_absorbed_by_an_opaque_piece_percent": 38, "daylight_through_a_10_nm_film_percent": 16, "width_of_hyperbolic_range_eV": 0.0, "absorption_of_a_small_sphere_in_water_um2_per_um3": {"400 to 700 nm": 12, "700 to 1350 nm": 4.4}, "mean_interband_ε2_from_800_to_2500_nm": 42}, "structure": {"cell": {"a": 4.366, "c": 26.579}, "sites": [["La", "4e", 0, 0, 0.1423], ["Ir", "2a", 0, 0, 0], ["Ga", "4d", 0, 0.5, 0.25], ["Ga", "4e", 0, 0, 0.3026], ["Ga", "4e", 0, 0, 0.3943], ["Ga", "8g", 0, 0.5, 0.0496]], "relaxed_in": "r²SCAN", "starting_structure": "a guess, made by putting other elements into another crystal's structure, and relaxing or resizing it with learned potentials"}, "ground_state": {"method": "r²SCAN", "program": "dft", "energy_above_hull_meV_per_atom": 0, "magnetic_order": "none"}, "notes_on_the_results": {"notes": ["The free electrons' plasma energy is 3.68 eV (4.0 across c and 2.9 along c). The plasmon is given for light polarised across c, where the crystal conducts best. That polarisation's ε₁ first rises through zero at 1.52 eV, but with an ε₂ of 28 that is too damped to count as a plasmon. The lowest zero that is sharp, or has little loss, is the plasmon at 13.97 eV.", "Up to 8 eV, the mean ε₂ of the transitions between bands has a local peak of 33 at 1.8 eV. For light polarised across c, the ε₂ of the transitions between bands is already over 1 at 0.3 eV, the lowest energy that is looked at, so no onset is given. A clear window, in which it stays under 1 just above the plasmon, is looked for only where the plasmon lies under 5 eV.", "At 633 nm, by axis, ε is −3.1 + 27i across c and 3.4 + 35i along c.", "The absorption of a small sphere of it in water has no strong, clear peak between 0.5 and 5 eV, but rises to 61 μm² per μm³ by 5 eV. The sphere's plasmon needs ε₁ near −3.5 and a small ε₂.", "From 0.94 eV to 1.52 eV, ε₁ is negative for one polarisation and positive for another, and that is the widest of several such stretches. But to count as hyperbolic it has to be larger in size than ε₂ in both, and no such range is 0.05 eV wide. Within that stretch it comes nearest at 1.14 eV, where ε is −8.9 + 31i across c and 6.8 + 24i along c."]}, "run_times": {"this_property": ["r²SCAN single point with independent-particle optics (13 atoms, 256 k-points, 128-point k-mesh for the optics, 188 bands, k·p interpolation between the k-points): 1.9 min on 4 vCPUs (AMD EPYC)."]}}